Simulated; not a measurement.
{"formula": "BaGaAsO", "space_group": "P6_3mc", "property": "electronic permittivity and Born charges", "method": {"name": "HSE06 perturbation theory, with the ions held, on the structure from r²SCAN", "program": "dft", "known_error": "In our tests of HSE06 on 19 crystals without moments, the electronic permittivity was typically 2% from the measured one, and at worst 35% too low."}, "notes": ["The indices and the reflectance, at normal incidence, hold well below the gap and above the vibrations, and the polarisability is by Clausius and Mossotti's relation. A single permittivity is a mean over directions, and the single index and the reflectance follow from the mean electronic permittivity. The principal indices are listed lowest first, and the birefringence is their spread.", "Tensors have x along a and y in the plane of a and b, and a Born tensor is that of the atom at its site's listed position, with a row for each direction of the field.", "The structure's stability wasn't tested in HSE06.", "The remaining notes are on the crystal's structure and ground state.", "The gap in r²SCAN is typically 20 to 30% too narrow, by our tests."], "caution": "Some of these results are doubtful; see the notes after them.", "values": {"electronic_permittivity": 7.21, "refractive_index": 2.69, "principal_refractive_indices": [2.202, 2.897, 2.897], "birefringence": 0.695, "reflectance_below_the_gap": 0.209, "electronic_polarisability_Å3_per_formula_unit": 14.8, "electronic_permittivity_tensor": [[8.4, 0, 0], [0, 8.4, 0], [0, 0, 4.85]], "born_charges_e": [{"site": "Ba", "mean": 2.75, "tensor": [[2.64, 0, 0], [0, 2.64, 0], [0, 0, 2.97]]}, {"site": "Ga", "mean": 2.6, "tensor": [[2.99, 0, 0], [0, 2.99, 0], [0, 0, 1.81]]}, {"site": "As", "mean": -2.54, "tensor": [[-3.09, 0, 0], [0, -3.09, 0], [0, 0, -1.45]]}, {"site": "O", "mean": -2.81, "tensor": [[-2.55, 0, 0], [0, -2.55, 0], [0, 0, -3.33]]}]}, "structure": {"cell": {"a": 4.153, "c": 12.34}, "sites": [["Ba", "2b", "1/3", "2/3", 0], ["Ga", "2a", 0, 0, 0.222], ["As", "2b", "1/3", "2/3", 0.2901], ["O", "2a", 0, 0, 0.0718]], "relaxed_in": "r²SCAN", "starting_structure": "a guess, made by putting other elements into another crystal's structure, and relaxing or resizing it with learned potentials"}, "ground_state": {"method": "r²SCAN", "program": "dft", "energy_above_hull_meV_per_atom": 0, "magnetic_order": "none"}, "notes_on_the_results": {"notes": ["Those differ slightly, which adds to the error of any difference between the runs, and can by itself fail a check.", "The field's first k-mesh was too coarse, so HSE06's response is from a finer one.", "Where the gap without exact exchange is narrow or closed, as it is here, HSE06's electronic permittivity can be far off."]}, "run_times": {"this_property": ["HSE06 single point (8 atoms, 54 k-points): 15 s on 16 vCPUs (AMD EPYC).", "HSE06 DFPT permittivity and Born charges with their ground state (8 atoms, 54 k-points): 6.1 min on 16 vCPUs (AMD EPYC).", "r²SCAN DFPT permittivity and Born charges with their ground state (8 atoms, 54 k-points): 83 s on 4 vCPUs (AMD EPYC).", "r²SCAN DFPT permittivity and Born charges with their ground state (8 atoms, 192 k-points, 980-point k-mesh for the density and further k-points of its own for the field's response): 69 s on 16 vCPUs (AMD EPYC).", "HSE06 DFPT permittivity and Born charges with their ground state (8 atoms, 243 k-points, further k-points of its own for the field's response): 6.3 min on 32 vCPUs (AMD EPYC).", "Together these used 5.5 vCPU-hours."]}}